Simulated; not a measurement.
{"formula": "Ag3Sc3AlS8", "space_group": "R-3m", "property": "relaxed structure and formation energy", "method": {"name": "r²SCAN", "program": "dft", "known_error": "On compounds other than oxides and halides in our tests, it missed measured formation enthalpies by 0.06 eV per atom and volumes by 1.6% on average. Its competing phases and elements may have used any of our builds. Put on one zero, their energies agreed within 0.13 meV per atom in nine of ten, but about one magnetic run in fifty ended in another state."}, "notes": ["A learned potential took the relaxation's first steps, and DFT finished it. No distortion of lower symmetry was looked for, except any that an order of spins or orbitals brings, so the crystal may be unstable against one.", "The hull is built from a list of measured and predicted phases of these elements, in the same method. Most of those were relaxed by a learned potential and then loosely by DFT, which in a few left the potential's cell as it was.", "In our tests the cohesive energies of 22 transition metals missed by 0.4 eV per atom on average, and a compound carries its elements' errors in proportion.", "The states at the Fermi level are averaged over about 0.1 eV.", "A label such as S1 counts that element's sites, in the structure's order.", "Our list of phases has no other structure of this formula, so none was compared."], "structure": {"cell": {"a": 7.427, "c": 18.709}, "sites": [["Ag", "9d", 0.5, 0, 0.5], ["Sc", "9e", 0.5, 0, 0], ["Al", "3a", 0, 0, 0], ["S", "6c", 0, 0, 0.2598], ["S", "18h", 0.1569, 0.8431, 0.0738]], "relaxed_in": "r²SCAN", "before_relaxation": {"source": "a calculated one from the Alexandria database", "space_group": "R-3m", "cell": {"a": 7.457, "c": 18.8}, "sites": [["Ag", "9d", 0.5, 0, 0.5], ["Sc", "9e", 0.5, 0, 0], ["Al", "3a", 0, 0, 0], ["S", "6c", 0, 0, 0.2602], ["S", "18h", 0.1567, 0.8433, 0.0736]]}}, "values": {"formation_energy_eV_per_atom": -1.283, "energy_above_hull_meV_per_atom": 89, "cohesive_energy_eV_per_atom": 4.48, "band_gap_eV": 0.0, "states_at_fermi_level_per_eV_per_atom": 0.31, "unenhanced_sommerfeld_coefficient_mJ_per_K2_per_mol_of_atoms": 0.73, "density_g_per_cm3": 4.14, "volume_Å3_per_atom": 19.86, "magnetic_order": "none", "dimensions_of_bonding": 3, "is_polar": false, "nearest_neighbours_Å": {"Al–S": 2.45, "Sc–S": 2.55, "Ag–S": 2.71}, "neighbours": {"Ag": "6 S (4 at 2.71 and 2 at 2.76 Å) [AgS₆ octahedron, angles 80 to 100°]", "Sc": "6 S (2 at 2.55 and 4 at 2.61 Å) [ScS₆ octahedron, angles 82 to 98°]", "Al": "6 S at 2.45 Å [AlS₆ octahedron]", "S1": "3 Sc at 2.55 Å and 3 Ag at 2.76 Å", "S2": "1 Al at 2.45 Å, 2 Sc at 2.61 Å and 2 Ag at 2.71 Å"}, "shortest_distances_of_other_pairs_Å": {"Ag–Ag": 3.71, "Sc–Sc": 3.71, "Sc–Al": 3.71, "Ag–Sc": 3.78, "Ag–Al": 3.78}, "lowest_mixture_of_other_formulas": [{"formula": "AgScS2", "space_group": "R3m", "share_of_atoms": 0.444, "formation_energy_eV_per_atom": -1.428, "structure_is_from": "the Materials Project"}, {"formula": "AgAlS2", "space_group": "I-42d", "share_of_atoms": 0.267, "formation_energy_eV_per_atom": -0.913, "structure_is_from": "the Materials Project"}, {"formula": "Sc2S3", "space_group": "Fddd", "share_of_atoms": 0.222, "formation_energy_eV_per_atom": -2.197, "structure_is_from": "the Materials Project"}, {"formula": "AgS2", "space_group": "Pa-3", "share_of_atoms": 0.067, "formation_energy_eV_per_atom": -0.08, "structure_is_by_analogy": true}], "energy_above_that_mixture_meV_per_atom": 89}, "notes_on_the_results": {"notes": ["Through its 6 S, Ag shares edges with 4 Ag, 4 Sc and 2 Al, and corners with 6 Sc. Through its 6 S, Sc shares edges with 4 Ag, 4 Sc and 2 Al, and corners with 6 Ag. Through its 6 S, Al shares edges with 6 Ag and 6 Sc.", "The formation energy is relative to fcc Ag, hcp Sc (ferromagnetic in r²SCAN, unlike the real metal; the moments lower that metal by about 40 meV per Sc atom), fcc Al and orthorhombic S₈.", "No lower state came from starting with parallel spins.", "Its Fermi level lies about 0.4 eV below a gap of about 1.3 eV, with 1 hole between them for every 15 atoms."]}, "run_times": {"relaxation_and_ground_state": ["The learned potential PET-MAD, first guess at the structure, which DFT may not use (15 atoms): 16 s on 4 vCPUs (Intel Xeon).", "r²SCAN single point, 4 runs (15 atoms): from 11 s (5×5×5 k-mesh, light settings) to 20 s (5×5×5 k-mesh, spin-polarised, light settings) on 4 vCPUs (Intel Xeon), summing to 62 s.", "r²SCAN single point (15 atoms, 7×7×7 k-mesh): 11 s on 16 vCPUs (Intel Xeon).", "r²SCAN relaxation (15 atoms, 5×5×5 k-mesh, 5 steps): 7 s on 16 vCPUs (Intel Xeon).", "r²SCAN single point with band energies (15 atoms, 196 k-points, bands at 101 k-points): 19 s on 16 vCPUs (Intel Xeon).", "Together these used 15 vCPU-minutes."]}}